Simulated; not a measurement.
{"formula": "(I2)(AsF6)", "space_group": "C2/m", "property": "refractive index and optical absorption", "method": {"name": "r²SCAN+rVV10 by independent particles, moved to HSE06's gap, without excitons, local fields, phonons or spin–orbit coupling", "program": "dft", "known_error": "In our tests on three crystals of molecules or rare-gas atoms the refractive index was 6 to 9% too high, partly because their relaxed cells are denser than the measured ones."}, "notes": ["If p, d or f levels of I form a band edge, spin–orbit coupling mixes them, which can brighten a weak or forbidden transition, though not one that parity forbids, and can shrink the spread between polarisations.", "The onsets rest on HSE06's gap, which is too narrow in such crystals, and leave out excitons, which lower a real edge and so take back much of that error, or reverse it. In our two tests, that gap lay 0.3 and 0.4 eV above the measured edge of absorption.", "Coordinates of k are in the reciprocal axes of the conventional cell."], "caution": "The crystal's structure or ground state is in some doubt; see the notes after the results.", "structure": {"cell": {"a": 11.913, "b": 10.005, "c": 5.933, "beta": 105.22}, "sites": [["As", "4i", 0.1902, 0, 0.44], ["I", "8j", 0.0794, 0.3377, 0.8861], ["F", "4i", 0.0463, 0, 0.2855], ["F", "4i", 0.3389, 0, 0.5806], ["F", "8j", 0.1671, 0.1237, 0.6261], ["F", "8j", 0.2191, 0.1227, 0.2502]], "relaxed_in": "r²SCAN+rVV10", "starting_structure": "a calculated one from the Materials Project"}, "values": {"refractive_index_at_long_wavelengths": 2.0, "electronic_permittivity": 4.01, "refractive_index_at_589_nm": 2.38, "refractive_index_at_589_nm_by_polarisation": {"at 45° from c": 1.58, "along b": 2.31, "at 30° from a": 3.03}, "birefringence_at_long_wavelengths": 0.716, "birefringence_at_589_nm": 1.454, "abbe_number": null, "onset_of_direct_absorption_at_1_per_μm_eV": 1.62, "onset_above_band_gap_eV": 0.43, "onset_of_direct_absorption_at_10_per_μm_eV": 2.4, "direct_absorption_at_589_nm_per_μm": 0.29, "efficiency_of_an_ideal_solar_cell_0.5_μm_thick_by_direct_absorption_percent": 14.8}, "ground_state": {"method": "r²SCAN+rVV10", "program": "dft", "energy_above_hull_meV_per_atom": 6, "magnetic_order": "none"}, "notes_on_the_results": {"notes": ["Every transition is moved up by 0.61 eV, which makes the least direct gap 1.25 eV, as in HSE06. The band gap in HSE06 is 1.19 eV, and without phonons nothing is absorbed between the two.", "The transition across r²SCAN+rVV10's least direct gap, at the zone-boundary point k = (0, 0, 0.5), is weak: its Kane energy 2|p|²/m is 0.01 eV, as a mean over polarisations. The first transition at that point whose mean Kane energy is 1 eV or more lies 2.02 eV higher.", "Direct absorption that is under 1 per μm, but can still matter in a thick piece, begins at the least direct gap of 1.25 eV.", "Some polarisation reaches 1 per μm at 1.27 eV, and each has done so by 2.61 eV. But they don't all reach it at once until 3.54 eV.", "Up to 8 eV, the mean ε₂, smoothed by 0.1 eV, has 7 peaks, of which the lowest in energy and the most prominent are 0.27 at 1.7 eV, 6.8 at 2.5 eV, 10 at 3.3 eV and 5.1 at 5.9 eV.", "Light of 589 nm lies above the direct gap, so the index there is the real part of a complex one, which we haven't tested and which can change fast with the wavelength. The mean index doesn't rise from 656 nm to 486, where it is 2.21 and 0.42, so it has no Abbe number.", "Sunlight (AM1.5G) offers 40.4 mA/cm² above the band gap of 1.19 eV, of which a film 500 nm thick on a mirror, with no reflection at its front, absorbs 18.4 by direct transitions. With only the radiative loss of a perfect absorber with that gap, a film's efficiency would be 14.8%.", "The remaining notes are on the crystal's structure and ground state.", "The crystal lies 6 meV per atom above another structure of this formula, one built by analogy with a form of SbI₂F₆, in space group P-1.", "In our tests on crystals of molecules, so narrow a gap in r²SCAN+rVV10 was typically 25 to 40% narrower than HSE06's, which may itself be too narrow."]}, "run_times": {"this_property": ["HSE06 single point with band energies (18 atoms, 45 k-points, bands at 6 k-points): 40 s on 16 vCPUs (AMD EPYC).", "r²SCAN+rVV10 single point with independent-particle optics (18 atoms, 108 k-points, 158 bands, k·p interpolation between the k-points): 33 s on 16 vCPUs (AMD EPYC).", "r²SCAN+rVV10 single point with independent-particle optics (18 atoms, 108 k-points, 1 k-point for the optics, 26 empty bands): 21 s on 16 vCPUs (AMD EPYC).", "Together these used 25 vCPU-minutes."]}}